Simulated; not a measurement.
{"material": "NbGe₂ on AlGaSb₂(001)", "family": "semiconductors under one contact", "design": {"semiconductor": "AlGaSb2", "face": "(001)", "contact": "NbGe2"}, "name": "NbGe₂ on AlGaSb₂(001)", "semiconductor": "AlGaSb2", "semiconductor_face": "(001)", "contact": "NbGe2", "contact_structure": "CrSi₂ type", "contact_space_group": "P6_222", "spin": "none, so any magnetic order is left out", "terminating_element": null, "segregated_element": null, "method": "Periodic cells of alternating semiconductor and contact, each with two interfaces and its own orientation of the contact, which takes the strain. The learned potential PET-MAD chose each cell's endings and arrangement. Our DFT code then relaxed all but the semiconductor's middle in r²SCAN (PAW, 480 eV). A barrier joins r²SCAN's Fermi level to the bulk's HSE06 band edges through the electrostatic potential in that middle, with spin–orbit coupling in the valence edge. It and the interface energy are means of the cell's two interfaces. The interface energy is against the bulk semiconductor and the strained contact, whose strain energy is the learned potential's, at the chemical potentials given, which are in the middle of any range that is left free, and against the pure element for any added atoms. That with no reservoir has each cell at the potentials that favour it least, of those that the two crystals allow with the difference between the two mixed elements held as given. A relaxation has settled once its forces are under 0.12 eV/Å and the next step promises under 0.03 eV, or once they are under 0.35 eV/Å and two steps have gained under 0.03 eV.", "check_against_measurements": {"summary": "The calculated electron barriers were compared with 84 published values, for cleanly laid metals and a few silicides on 16 semiconductors, and their difference between two semiconductors under one contact was 0.42 eV off (root mean square), or 0.38 eV without two partly finished cases. Diamond, SiC, GaN and ZnO were then set aside, as their barriers had been 0.6 to 1.2 eV off in separate checks of changing the contact, and on the other eleven it was 0.30 eV off, against 0.58 eV for predicting none, with barriers that were 0.16 eV too low on average, and nearly 0.4 eV on ZnS, ZnTe and CdTe. The difference between two contacts on one III–V crystal was worse than predicting none, and so was that between two nitrides or other such compounds on Si or Ge. On Ge, counting a later comparison, six of the seven contacts that were calculated under 0.35 eV measure 0.49 to 0.60. The ordered alloys, InAs, GaSb, AlSb, AlP, BP, BAs, BeTe, CdSe, the polar faces of CdS, compound contacts on any of these but Si and Ge, hole barriers, interface energies and the effect of changing the face are unchecked.", "properties": {"electron barrier": {"bar": "missed, with an error in a change of 0.42 eV, against a bar of 0.40 and 1.50 for predicting no change, once two partly finished cases are counted", "least_change_taken_as_resolved": "0.45 eV"}}, "failed": {"a barrier's change between two contacts on one III–V crystal": "an error in a change of 0.22 eV, against a bar of 0.40 and 0.17 for predicting no change", "a barrier's change between two nitrides or other such compounds on Si or Ge": "an error in a change of 0.36 eV, against a bar of 0.40 and 0.26 for predicting no change"}}, "notes": ["with one cell, the barrier is that of the arrangement found, and another search could give a different one", "every interface is clean and at 0 K; the search lets the outer 3 to 4 Å of each crystal mix, which for a reactive metal can take up most or all of the contact, as that may be only 11 Å thick", "the search is short and can miss the lowest arrangement, and the barriers have no image lowering or band bending", "the k-mesh is shifted to leave out the zone's centre, so states at a band's very edge aren't sampled; a negative barrier means that the Fermi level lies in the band, and its size is rough", "VASP supplied the band edges' small steps from the k-mesh to the true extrema, and the spin–orbit shift", "the two mixed elements' chemical potentials differ as the energies of formation of AlSb and GaSb do, or as nearly as the contact allows", "AlGaSb₂ is an ordered crystal, which stands for the alloy with equal parts", "a parent compound's calculated gap is 0.2 to 0.4 eV too narrow, so this crystal's is probably narrower than the real alloy's"], "caution": "Some of these results are doubtful; see the notes after them.", "electron_barrier_eV": 0.47, "hole_barrier_eV": 0.37, "hse06_band_gap_eV": 0.85, "interface_energy_J_per_m2": 1.26, "interface_energy_with_no_reservoir_J_per_m2": 1.34, "values_are": "means over the cells", "cells_without_a_result": 0, "barrier_standard_error_eV": 0.14, "barrier_standard_error_is": "from the 0.14 eV by which such a contact's cells usually scatter", "chemical_potentials_against_the_elements_eV": {"Al": -0.3, "Ga": -0.23, "Sb": -0.23, "Nb": -0.49, "Ge": -0.25}, "cells": [{"contact_face": "(0001)", "contact_strains_percent": [5.0, 1.1], "area_angstrom2": 114.0, "formula": "Al25Ga24Ge56Nb30Sb48", "electron_barrier_eV": 0.47, "hole_barrier_eV": 0.37, "interface_energy_J_per_m2": 1.26, "k_mesh": [4, 2, 1], "largest_force_eV_per_angstrom": 0.039, "relaxation_settled": true, "thickest_mixed_layer_angstrom": 0.2, "contact_atoms": 86, "contact_atoms_over_3.6_angstrom_from_the_semiconductors": 47, "structure_from_the_learned_potential": {"lattice_angstrom": [[-8.716, 0.0, 0.0], [-4.358, -13.075, 0.0], [0.122, 2.71, 37.812]], "species": ["Nb", "Ge", "Ge", "Nb", "Nb", "Ge", "Nb", "Ge", "Nb", "Ge", "Ge", "Ge", "Ge", "Ge", "Ge", "Al", "Ge", "Ge", "Nb", "Nb", "Nb", "Nb", "Nb", "Al", "Ge", "Ge", "Ge", "Al", "Ge", "Ge", "Al", "Al", "Al", "Sb", "Sb", "Sb", "Sb", "Sb", "Sb", "Ga", "Ga", "Ga", "Ga", "Ga", "Ga", "Sb", "Sb", "Sb", "Sb", "Sb", "Sb", "Al", "Al", "Al", "Al", "Al", "Al", "Sb", "Sb", "Sb", "Sb", "Sb", "Sb", "Ga", "Ga", "Ga", "Ga", "Ga", "Ga", "Sb", "Sb", "Sb", "Sb", "Sb", "Sb", "Al", "Al", "Al", "Al", "Al", "Al", "Sb", "Sb", "Sb", "Sb", "Sb", "Sb", "Ga", "Ga", "Ga", "Ga", "Ga", "Ga", "Sb", "Sb", "Sb", "Sb", "Sb", "Sb", "Al", "Al", "Al", "Al", "Al", "Al", "Sb", "Sb", "Sb", "Sb", "Sb", "Sb", "Ga", "Ga", "Ga", "Ga", "Ga", "Ga", "Sb", "Sb", "Sb", "Sb", "Sb", "Sb", "Ge", "Ge", "Ge", "Ge", "Al", "Ge", "Ge", "Nb", "Ge", "Nb", "Ge", "Ge", "Nb", "Nb", "Nb", "Ge", "Ge", "Ge", "Ge", "Ge", "Ge", "Ge", "Nb", "Nb", "Nb", "Ge", "Nb", "Nb", "Ge", "Ge", "Ge", "Ge", "Ge", "Ge", "Ge", "Ge", "Ge", "Ge", "Ge", "Ge", "Nb", "Nb", "Nb", "Nb", "Nb", "Nb", "Nb", "Nb", "Nb", "Nb", "Ge", "Ge", "Ge", "Ge", "Ge", "Ge", "Ge", "Ge", "Ge", "Ge"], "cartesian_positions_angstrom": [[-6.676, -12.919, -14.266], [-5.151, -5.016, -14.275], [-5.231, -10.187, -14.276], [-6.676, -7.706, -14.271], [-2.322, -5.126, -14.252], [-8.129, -10.366, -14.262], [-6.694, -2.48, -14.203], [-12.451, -12.997, -14.213], [-11.059, -10.35, -14.17], [-8.094, -5.036, -14.182], [-9.571, -12.962, -14.164], [-9.621, -7.745, -14.175], [-3.764, -7.621, -14.17], [-0.931, -2.567, -14.123], [-3.745, -2.347, -14.015], [-4.999, -11.62, -12.292], [-5.892, -6.258, -12.152], [-7.515, -8.988, -12.083], [-8.744, -6.441, -12.055], [-8.798, -1.259, -12.027], [-8.893, -11.47, -12.024], [-4.479, -3.883, -11.988], [-4.616, -8.883, -11.992], [-5.572, -1.286, -11.923], [-10.457, -8.944, -11.932], [-7.347, -3.818, -11.901], [-1.644, -4.17, -11.884], [-2.95, -6.547, -11.827], [-2.552, -0.07, -11.615], [-11.365, -12.23, -11.532], [-2.221, -2.276, -10.363], [-6.6, -10.563, -10.323], [-6.756, -7.482, -10.077], [-4.082, -10.765, -9.343], [-4.666, -2.299, -9.344], [-4.291, -6.59, -9.319], [-8.499, -2.095, -9.259], [-9.09, -6.495, -9.226], [-8.983, -10.94, -9.192], [-8.744, -8.706, -7.735], [-8.696, -4.329, -7.732], [-4.307, -8.699, -7.651], [-4.384, -4.399, -7.694], [-4.376, -0.048, -7.717], [0.002, 0.058, -7.716], [-10.896, -8.716, -6.152], [-2.179, -4.358, -6.152], [-6.537, -8.716, -6.152], [-6.537, -4.358, -6.152], [-6.537, 0.0, -6.152], [-2.179, 0.0, -6.152], [-10.896, -10.896, -4.608], [-2.179, -6.537, -4.608], [-6.537, -10.896, -4.608], [-6.537, -6.537, -4.608], [-6.537, -2.179, -4.608], [-2.179, -2.179, -4.608], [-8.716, -10.896, -3.064], [-8.716, -6.537, -3.064], [-4.358, -10.896, -3.064], [-4.358, -6.537, -3.064], [-4.358, -2.179, -3.064], [-8.716, -2.179, -3.064], [-8.716, -8.716, -1.532], [-8.716, -4.358, -1.532], [-4.358, -8.716, -1.532], [-4.358, -4.358, -1.532], [-4.358, 0.0, -1.532], [0.0, 0.0, -1.532], [-10.896, -8.716, 0.0], [-2.179, -4.358, 0.0], [-6.537, -8.716, 0.0], [-6.537, -4.358, 0.0], [-6.537, 0.0, 0.0], [-2.179, 0.0, 0.0], [-10.896, -10.896, 1.544], [-2.179, -6.537, 1.544], [-6.537, -10.896, 1.544], [-6.537, -6.537, 1.544], [-6.537, -2.179, 1.544], [-2.179, -2.179, 1.544], [-8.716, -10.896, 3.088], [-8.716, -6.537, 3.088], [-4.358, -10.896, 3.088], [-4.358, -6.537, 3.088], [-4.358, -2.179, 3.088], [-8.716, -2.179, 3.088], [-8.716, -8.716, 4.62], [-8.716, -4.358, 4.62], [-4.358, -8.716, 4.62], [-4.358, -4.358, 4.62], [-4.358, 0.0, 4.62], [0.0, 0.0, 4.62], [-10.896, -8.716, 6.152], [-2.179, -4.358, 6.152], [-6.537, -8.716, 6.152], [-6.537, -4.358, 6.152], [-6.537, 0.0, 6.152], [-2.179, 0.0, 6.152], [-10.912, -10.908, 7.711], [-2.186, -6.528, 7.727], [-6.553, -10.903, 7.705], [-6.542, -6.53, 7.725], [-6.535, -2.178, 7.6], [-2.165, -2.178, 7.677], [-4.408, -2.165, 9.123], [-8.646, -2.183, 9.142], [-4.378, -10.936, 9.273], [-8.733, -10.935, 9.27], [-8.719, -6.506, 9.308], [-4.367, -6.519, 9.311], [-4.336, -4.248, 10.751], [-8.745, -8.739, 10.784], [-8.718, -0.092, 10.782], [-4.381, -0.089, 10.784], [-4.399, -8.751, 10.807], [-8.612, -4.263, 10.796], [-2.128, -3.749, 12.192], [-2.191, -0.678, 12.223], [-6.59, -8.816, 12.343], [-10.922, -8.844, 12.349], [-6.454, -4.034, 12.456], [-6.551, -0.059, 12.463], [-4.865, -5.469, 14.476], [-8.037, -10.354, 14.541], [-9.54, -7.402, 14.538], [-5.096, -10.306, 14.546], [-3.633, -7.823, 14.592], [-3.758, -2.346, 14.664], [-8.028, -5.008, 14.653], [-6.584, -2.179, 14.675], [-9.361, -2.342, 14.672], [-10.914, -10.414, 14.682], [-12.491, -12.8, 14.743], [-9.334, -12.828, 14.754], [-6.603, -7.536, 14.77], [-2.17, -4.835, 14.786], [-6.559, -12.849, 14.858], [-9.431, -10.199, 16.864], [-3.696, -10.2, 16.868], [-5.092, -2.419, 16.896], [-5.033, -7.635, 16.885], [-3.716, -4.986, 16.884], [-8.091, -7.636, 16.884], [-8.016, -2.343, 16.922], [-2.199, -2.342, 16.914], [-6.558, -10.218, 16.906], [-6.521, -4.979, 16.914], [-9.411, -4.969, 16.934], [-10.914, -7.603, 16.941], [-10.919, -12.843, 16.968], [-5.075, -12.834, 17.009], [-8.031, -12.816, 17.009], [-11.641, -8.936, 19.114], [-7.264, -6.314, 19.084], [-2.914, -3.69, 19.111], [-7.265, -1.055, 19.163], [-7.251, -11.499, 19.157], [-5.821, -8.907, 19.117], [-10.202, -6.279, 19.124], [-5.843, -3.688, 19.134], [-1.488, -1.078, 19.175], [-10.182, -11.508, 19.142], [-8.743, -8.914, 19.151], [-4.37, -6.303, 19.155], [-8.733, -3.666, 19.15], [-4.391, -1.072, 19.166], [-4.358, -11.505, 19.179], [-10.909, -10.203, 21.357], [-6.568, -7.598, 21.325], [-2.197, -4.993, 21.345], [-6.553, -2.372, 21.348], [-6.566, -12.826, 21.373], [-8.045, -10.235, 21.37], [-3.643, -7.618, 21.377], [-8.04, -5.027, 21.344], [-3.636, -2.378, 21.339], [-12.402, -12.852, 21.405], [-9.475, -7.576, 21.377], [-5.06, -4.948, 21.357], [-9.416, -2.372, 21.383], [-9.403, -12.801, 21.435], [-5.064, -10.197, 21.389]]}, "structure_relaxed_in_r2scan": {"lattice_angstrom": [[-8.716, 0.0, 0.0], [-4.358, -13.075, 0.0], [0.005, 2.799, 37.843]], "species": ["Nb", "Ge", "Ge", "Nb", "Nb", "Ge", "Nb", "Ge", "Nb", "Ge", "Ge", "Ge", "Ge", "Ge", "Ge", "Al", "Ge", "Ge", "Nb", "Nb", "Nb", "Nb", "Nb", "Al", "Ge", "Ge", "Ge", "Al", "Ge", "Ge", "Al", "Al", "Al", "Sb", "Sb", "Sb", "Sb", "Sb", "Sb", "Ga", "Ga", "Ga", "Ga", "Ga", "Ga", "Sb", "Sb", "Sb", "Sb", "Sb", "Sb", "Al", "Al", "Al", "Al", "Al", "Al", "Sb", "Sb", "Sb", "Sb", "Sb", "Sb", "Ga", "Ga", "Ga", "Ga", "Ga", "Ga", "Sb", "Sb", "Sb", "Sb", "Sb", "Sb", "Al", "Al", "Al", "Al", "Al", "Al", "Sb", "Sb", "Sb", "Sb", "Sb", "Sb", "Ga", "Ga", "Ga", "Ga", "Ga", "Ga", "Sb", "Sb", "Sb", "Sb", "Sb", "Sb", "Al", "Al", "Al", "Al", "Al", "Al", "Sb", "Sb", "Sb", "Sb", "Sb", "Sb", "Ga", "Ga", "Ga", "Ga", "Ga", "Ga", "Sb", "Sb", "Sb", "Sb", "Sb", "Sb", "Ge", "Ge", "Ge", "Ge", "Al", "Ge", "Ge", "Nb", "Ge", "Nb", "Ge", "Ge", "Nb", "Nb", "Nb", "Ge", "Ge", "Ge", "Ge", "Ge", "Ge", "Ge", "Nb", "Nb", "Nb", "Ge", "Nb", "Nb", "Ge", "Ge", "Ge", "Ge", "Ge", "Ge", "Ge", "Ge", "Ge", "Ge", "Ge", "Ge", "Nb", "Nb", "Nb", "Nb", "Nb", "Nb", "Nb", "Nb", "Nb", "Nb", "Ge", "Ge", "Ge", "Ge", "Ge", "Ge", "Ge", "Ge", "Ge", "Ge"], "cartesian_positions_angstrom": [[-6.6, -13.003, -14.334], [-5.094, -5.129, -14.268], [-5.135, -10.421, -14.239], [-6.57, -7.871, -14.304], [-2.266, -5.185, -14.247], [-8.062, -10.41, -14.257], [-6.619, -2.534, -14.168], [-12.422, -13.006, -14.239], [-10.973, -10.366, -14.155], [-8.038, -5.07, -14.194], [-9.478, -13.056, -14.18], [-9.473, -7.773, -14.243], [-3.665, -7.704, -14.213], [-0.815, -2.651, -14.143], [-3.706, -2.423, -14.055], [-5.565, -11.734, -12.068], [-5.802, -6.449, -12.119], [-7.477, -9.007, -12.076], [-8.604, -6.501, -12.047], [-8.761, -1.268, -12.09], [-8.793, -11.567, -12.047], [-4.445, -3.915, -12.023], [-4.445, -9.075, -12.141], [-5.758, -1.166, -11.83], [-10.326, -8.827, -12.003], [-7.222, -3.911, -11.899], [-1.566, -4.315, -11.868], [-3.12, -6.552, -11.753], [-2.832, -0.637, -11.834], [-11.59, -12.027, -11.915], [-2.126, -2.474, -10.303], [-6.695, -10.345, -10.106], [-6.764, -7.498, -10.008], [-4.144, -10.722, -9.336], [-4.614, -2.316, -9.334], [-4.331, -6.535, -9.205], [-8.395, -2.085, -9.296], [-9.153, -6.491, -9.24], [-9.149, -10.962, -9.244], [-8.726, -8.716, -7.75], [-8.699, -4.32, -7.737], [-4.314, -8.687, -7.638], [-4.386, -4.391, -7.652], [-4.374, -0.034, -7.727], [0.013, 0.077, -7.742], [-10.896, -8.716, -6.152], [-2.179, -4.358, -6.152], [-6.537, -8.716, -6.152], [-6.537, -4.358, -6.152], [-6.537, 0.0, -6.152], [-2.179, 0.0, -6.152], [-10.896, -10.896, -4.608], [-2.179, -6.537, -4.608], [-6.537, -10.896, -4.608], [-6.537, -6.537, -4.608], [-6.537, -2.179, -4.608], [-2.179, -2.179, -4.608], [-8.716, -10.896, -3.064], [-8.716, -6.537, -3.064], [-4.358, -10.896, -3.064], [-4.358, -6.537, -3.064], [-4.358, -2.179, -3.064], [-8.716, -2.179, -3.064], [-8.716, -8.716, -1.532], [-8.716, -4.358, -1.532], [-4.358, -8.716, -1.532], [-4.358, -4.358, -1.532], [-4.358, 0.0, -1.532], [0.0, 0.0, -1.532], [-10.896, -8.716, 0.0], [-2.179, -4.358, 0.0], [-6.537, -8.716, 0.0], [-6.537, -4.358, 0.0], [-6.537, 0.0, 0.0], [-2.179, 0.0, 0.0], [-10.896, -10.896, 1.544], [-2.179, -6.537, 1.544], [-6.537, -10.896, 1.544], [-6.537, -6.537, 1.544], [-6.537, -2.179, 1.544], [-2.179, -2.179, 1.544], [-8.716, -10.896, 3.088], [-8.716, -6.537, 3.088], [-4.358, -10.896, 3.088], [-4.358, -6.537, 3.088], [-4.358, -2.179, 3.088], [-8.716, -2.179, 3.088], [-8.716, -8.716, 4.62], [-8.716, -4.358, 4.62], [-4.358, -8.716, 4.62], [-4.358, -4.358, 4.62], [-4.358, 0.0, 4.62], [0.0, 0.0, 4.62], [-10.896, -8.716, 6.152], [-2.179, -4.358, 6.152], [-6.537, -8.716, 6.152], [-6.537, -4.358, 6.152], [-6.537, 0.0, 6.152], [-2.179, 0.0, 6.152], [-10.892, -10.912, 7.719], [-2.166, -6.53, 7.736], [-6.526, -10.902, 7.706], [-6.532, -6.532, 7.734], [-6.525, -2.177, 7.618], [-2.152, -2.175, 7.698], [-4.396, -2.14, 9.147], [-8.632, -2.193, 9.176], [-4.356, -10.941, 9.28], [-8.699, -10.958, 9.266], [-8.703, -6.517, 9.33], [-4.349, -6.518, 9.314], [-4.364, -4.245, 10.735], [-8.68, -8.775, 10.769], [-8.686, -0.088, 10.79], [-4.379, -0.073, 10.824], [-4.331, -8.747, 10.801], [-8.608, -4.284, 10.829], [-2.162, -3.776, 12.182], [-2.155, -0.669, 12.216], [-6.516, -8.759, 12.341], [-10.84, -8.885, 12.359], [-6.444, -3.996, 12.448], [-6.547, 0.073, 12.455], [-4.827, -5.605, 14.386], [-8.019, -10.27, 14.59], [-9.575, -7.293, 14.47], [-5.187, -10.481, 14.453], [-3.668, -7.978, 14.622], [-3.808, -2.275, 14.638], [-7.971, -4.942, 14.682], [-6.651, -2.12, 14.648], [-9.394, -2.434, 14.633], [-10.953, -10.522, 14.658], [-12.505, -12.837, 14.75], [-9.382, -12.86, 14.764], [-6.676, -7.522, 14.783], [-2.192, -4.823, 14.786], [-6.61, -12.871, 14.879], [-9.472, -10.212, 16.855], [-3.742, -10.178, 16.842], [-5.138, -2.431, 16.872], [-5.089, -7.639, 16.873], [-3.754, -4.938, 16.849], [-8.14, -7.6, 16.893], [-8.063, -2.301, 16.908], [-2.23, -2.339, 16.869], [-6.596, -10.194, 16.914], [-6.54, -5.03, 16.944], [-9.442, -4.981, 16.926], [-10.933, -7.61, 16.965], [-10.957, -12.825, 16.974], [-5.108, -12.841, 16.985], [-8.073, -12.798, 17.008], [-11.697, -8.938, 19.119], [-7.32, -6.313, 19.104], [-2.964, -3.677, 19.101], [-7.335, -1.049, 19.164], [-7.305, -11.501, 19.162], [-5.856, -8.881, 19.122], [-10.228, -6.272, 19.124], [-5.853, -3.673, 19.134], [-1.508, -1.065, 19.166], [-10.213, -11.498, 19.141], [-8.804, -8.899, 19.144], [-4.397, -6.292, 19.126], [-8.757, -3.656, 19.152], [-4.442, -1.073, 19.174], [-4.399, -11.506, 19.174], [-10.943, -10.198, 21.362], [-6.588, -7.577, 21.354], [-2.217, -4.968, 21.343], [-6.593, -2.364, 21.356], [-6.603, -12.824, 21.406], [-8.109, -10.244, 21.363], [-3.699, -7.636, 21.382], [-8.057, -5.024, 21.339], [-3.69, -2.389, 21.356], [-12.443, -12.847, 21.428], [-9.5, -7.549, 21.386], [-5.068, -4.949, 21.354], [-9.449, -2.334, 21.394], [-9.455, -12.787, 21.44], [-5.098, -10.158, 21.35]]}}], "notes_on_the_results": {"notes": ["the search could add or remove atoms at the chemical potentials given, as if from a reservoir, and the interface energy includes what that gained; had the two crystals been their only source, with pure elements left over or the alloy's proportions shifted, the same cells would give 1.34 J/m², or less if those elements reacted in turn", "along (001) this ordered alloy is a stack of pure planes, and the search tried only three of each face's four endings, so which parent compound's layer meets the contact, and a surplus of up to a plane, may come from that limit or from only a slight preference"]}, "run_times": ["structure search with the learned potential PET-MAD (183 atoms): 1,114 s on 16 vCPUs (AMD EPYC).", "r²SCAN relaxation in our DFT code (183 atoms): 503 s on 60 vCPUs (Intel Xeon).", "r²SCAN single point in our DFT code (183 atoms): 408 s on 60 vCPUs (Intel Xeon)."]}